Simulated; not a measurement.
{"series": "ZrO2 with 2 Gd on cation sites and 1 anion vacancy, in a cell of 32 formula units, as a (111) film", "what_changes": "the strain", "about": "These values are gathered from the members' own records, and the series may have further members that aren't given here. A pair of members is compared in the methods that have both. The methods disagree on it if two put it in opposite orders, each by more than any stated margin, and it's otherwise too close to tell if one is within that margin. Signs are counted likewise. A percentage is null where the mean size is within the margin. Agreement between methods doesn't show that they're right.", "quantities": [{"quantity": "the monoclinic (P2₁/c) phase's energy over that of the polar phase in the film's named orientation, in meV per formula unit"}, {"quantity": "the tetragonal (P4₂/nmc) phase's energy over that of the polar phase in the film's named orientation, in meV per formula unit"}, {"quantity": "the best-oriented polar phase's energy over that of the polar phase in the film's named orientation, in meV per formula unit"}, {"quantity": "the polar phase's gap, in eV", "methods_and_checks": ["DFT, from structures that the learned potential PET-MAD proposed. Each semilocal functional has its own relaxations, and any other method is a single point on those of r²SCAN+rVV10. A film is a bulk cell, strained from its own composition's stress-free polar phase. The gap counts a defect's level. The nearest checks against measurements follow. The HSE06 gap, against a film of Hf0.5Zr0.5O2: 6% too high on 1 value (mark 10%). This met our marks."], "agreement": {"margin": 0.03, "all methods": {"on_each_pair's_order": {"agree": 4, "disagree": 0, "too_close_to_tell": 6}}, "r²SCAN against r²SCAN+rVV10": {"on_each_pair's_order": {"agree": 4, "disagree": 0, "too_close_to_tell": 6}, "mean_difference": 0.024, "mean_absolute_difference_as_percent_of_the_mean_size": 0.6}, "PBEsol against r²SCAN+rVV10": {"on_each_pair's_order": {"agree": 4, "disagree": 0, "too_close_to_tell": 6}, "mean_difference": -0.466, "mean_absolute_difference_as_percent_of_the_mean_size": 11.6}, "HSE06 against r²SCAN+rVV10": {"on_each_pair's_order": {"agree": 4, "disagree": 0, "too_close_to_tell": 6}, "mean_difference": 1.1, "mean_absolute_difference_as_percent_of_the_mean_size": 27.3}, "LDA against r²SCAN+rVV10": {"on_each_pair's_order": {"agree": 0, "disagree": 0, "too_close_to_tell": 6}, "mean_difference": -0.38, "mean_absolute_difference_as_percent_of_the_mean_size": 9.6}}}, {"quantity": "the barrier to uniform reversal by the tetragonal structure, in meV per formula unit"}, {"quantity": "the barrier to uniform reversal across the cation planes, in meV per formula unit"}, {"quantity": "the barrier on the lowest free path found, in meV per formula unit"}, {"quantity": "the polarisation that reverses by the tetragonal structure, in μC/cm²", "methods_and_checks": ["DFT, from structures that the learned potential PET-MAD proposed. Each semilocal functional has its own relaxations, and any other method is a single point on those of r²SCAN+rVV10. A film is a bulk cell, strained from its own composition's stress-free polar phase. The nearest checks against measurements follow, for r²SCAN+rVV10. The polarisation by the tetragonal route, against spontaneous ones inferred from Y-doped HfO2 films: 12% off on 3 values (mark 20%). This met our marks. That polarisation, against √3 times the remanent one of (111) HfO2 films with Ce, Y or Zr: 2.1 times as large on 5 values (mark 20%); the changes are 46% off; 2 of 2 go the right way. This missed our marks. A remanent value counts only the part of a film that is polar and switches."]}, {"quantity": "the polarisation that reverses across the cation planes, in μC/cm²", "methods_and_checks": ["DFT, from structures that the learned potential PET-MAD proposed. Each semilocal functional has its own relaxations, and any other method is a single point on those of r²SCAN+rVV10. A film is a bulk cell, strained from its own composition's stress-free polar phase. The nearest checks against measurements follow, for r²SCAN+rVV10. The polarisation by the tetragonal route, against spontaneous ones inferred from Y-doped HfO2 films: 12% off on 3 values (mark 20%). This met our marks. That polarisation, against √3 times the remanent one of (111) HfO2 films with Ce, Y or Zr: 2.1 times as large on 5 values (mark 20%); the changes are 46% off; 2 of 2 go the right way. This missed our marks. A remanent value counts only the part of a film that is polar and switches."]}]}